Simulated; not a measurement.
{"formula": "TlAsSe2", "space_group": "P2_1/c", "property": "formation and cohesive energy", "units": {"formation energy": "eV per atom", "cohesive energy": "eV per atom"}, "notes": ["The measured volume is a single paper's, mostly at room temperature, and other papers' can differ from it by 1 or 2%.", "These energies are for 0 K, without zero-point motion, and without spin–orbit coupling unless their method names it.", "The starting structure is a measured one from the Crystallography Open Database, with 64 atoms in the primitive cell.", "A method without structure_from relaxed the crystal itself. Its time sums all of its runs on this crystal, with any search of magnetic orders. A method with structure_from starts from that ground state, whose runs its time leaves out, and so does one with relaxed_again_from, which then relaxes the crystal by its own method. Runs on elements and free atoms, which many crystals share, are mostly left out too. Machines differ, so like runs' times can differ severalfold. K-points are counted before symmetry."], "caution": "Some of these results are doubtful; see the notes after them.", "calculated": {"the local density approximation": [{"method": "LDA", "program": "our DFT code", "notes": ["Its PAW files were made for PBE, and in tests two programs' LDA formation energies typically differed by 0.01 eV per atom, and by 0.02 in oxides."], "values": {"formation energy": -0.189}, "volume_above_measured_percent": -8.3, "vCPU_hours": 4.2, "longest_run": "Our DFT code, LDA single point (64 atoms, 8 k-points, spin-polarised): 2.5 min on 16 vCPUs (Intel Xeon)"}], "GGAs": [{"method": "AM05", "program": "VASP 6.6.1", "values": {"formation energy": -0.221}, "volume_above_measured_percent": 1.6}, {"method": "BLYP", "program": "our DFT code", "caution": "Some of these results are doubtful; see the notes after them.", "values": {"formation energy": -0.275}, "volume_above_measured_percent": 47.1, "vCPU_hours": 4.7, "longest_run": "Our DFT code, BLYP relaxation (64 atoms, 8 k-points, 20 steps): 6.5 min on 16 vCPUs (Intel Xeon)"}, {"method": "PBE", "program": "VASP 6.6.1", "values": {"formation energy": -0.249}, "volume_above_measured_percent": 11.3}, {"method": "PBE", "program": "our DFT code", "values": {"formation energy": -0.25}, "volume_above_measured_percent": 11.4, "vCPU_hours": 6.1, "longest_run": "Our DFT code, PBE relaxation (64 atoms, 24 k-points, 8 steps): 5.3 min on 16 vCPUs (Intel Xeon)"}, {"method": "PBEsol", "program": "our DFT code", "values": {"formation energy": -0.208}, "volume_above_measured_percent": -3.6, "vCPU_hours": 4.4, "longest_run": "Our DFT code, PBEsol relaxation (64 atoms, 8 k-points, 14 steps): 3.1 min on 16 vCPUs (AMD EPYC)"}, {"method": "PBEsol", "program": "VASP 6.6.1", "values": {"formation energy": -0.207}, "volume_above_measured_percent": -3.5}, {"method": "revPBE", "program": "our DFT code", "caution": "Some of these results are doubtful; see the notes after them.", "values": {"formation energy": -0.24}, "volume_above_measured_percent": 56.2, "vCPU_hours": 8.3, "longest_run": "Our DFT code, revPBE relaxation (64 atoms, 6 k-points, 8 steps): 5.8 min on 16 vCPUs (Intel Xeon)"}, {"method": "RPBE", "program": "our DFT code", "caution": "Some of these results are doubtful; see the notes after them.", "values": {"formation energy": -0.246}, "volume_above_measured_percent": 51.8, "vCPU_hours": 6.0, "longest_run": "Our DFT code, RPBE relaxation (64 atoms, 8 k-points, 21 steps): 5.9 min on 16 vCPUs (AMD EPYC)"}], "GGAs with dispersion forces": [{"method": "BEEF-vdW", "program": "VASP 6.6.1", "caution": "Some of these results are doubtful; see the notes after them.", "values": {"formation energy": -0.268}, "volume_above_measured_percent": 17.9}, {"method": "optB86b-vdW", "program": "VASP 6.6.1", "values": {"formation energy": -0.231}, "volume_above_measured_percent": 0.5}, {"method": "optB88-vdW", "program": "VASP 6.6.1", "values": {"formation energy": -0.247}, "volume_above_measured_percent": 4.3}, {"method": "PBE+D3", "program": "our DFT code", "values": {"formation energy": -0.224}, "volume_above_measured_percent": -1.7, "vCPU_hours": 5.7, "longest_run": "Our DFT code, PBE+D3 single point with band energies (64 atoms, 18 k-points, bands at 45 k-points): 4.3 min on 16 vCPUs (Intel Xeon)"}, {"method": "rev-vdW-DF2", "program": "VASP 6.6.1", "values": {"formation energy": -0.231}, "volume_above_measured_percent": 1.4}, {"method": "revPBE+D3", "program": "our DFT code", "values": {"formation energy": -0.216}, "volume_above_measured_percent": -4.3, "vCPU_hours": 7.1, "longest_run": "Our DFT code, revPBE+D3 relaxation (64 atoms, 24 k-points, 16 steps): 5.3 min on 16 vCPUs (AMD EPYC)"}, {"method": "rVV10", "program": "VASP 6.6.1", "values": {"formation energy": -0.23}, "volume_above_measured_percent": 5.8}, {"method": "vdW-DF-cx", "program": "VASP 6.6.1", "values": {"formation energy": -0.218}, "volume_above_measured_percent": -2.9}, {"method": "vdW-DF2", "program": "VASP 6.6.1", "values": {"formation energy": -0.279}, "volume_above_measured_percent": 22.1}, {"method": "vdW-DF3-opt2", "program": "VASP 6.6.1", "values": {"formation energy": -0.225}, "volume_above_measured_percent": 0.1}], "meta-GGAs": [{"method": "LAK", "program": "VASP 6.6.1", "caution": "Some of these results are doubtful; see the notes after them.", "values": {"formation energy": -0.316}, "volume_above_measured_percent": 17.8}, {"method": "MS2", "program": "VASP 6.6.1", "values": {"formation energy": -0.222}, "volume_above_measured_percent": 1.9}, {"method": "OFR2", "program": "VASP 6.6.1", "notes": ["In our tests this functional took one or more elements, which it isn't run on, to energies that seem too low by over 0.1 eV per atom. A compound could do the same."], "values": {"formation energy": -0.254}, "volume_above_measured_percent": -0.9}, {"method": "revTPSS", "program": "VASP 6.6.1", "notes": ["In our tests this functional took one or more elements, which it isn't run on, to energies that seem too low by over 0.1 eV per atom. A compound could do the same."], "values": {"formation energy": -0.243}, "volume_above_measured_percent": -0.2}, {"method": "r²SCAN", "program": "our DFT code", "values": {"formation energy": -0.291, "cohesive energy": 2.79}, "volume_above_measured_percent": 6.4, "vCPU_hours": 6.7, "longest_run": "Our DFT code, r²SCAN single point with band energies (64 atoms, 8 k-points, bands at 34 k-points): 7.2 min on 16 vCPUs (Intel Xeon)", "notes_on_the_results": {"notes": ["Its formation energy is from hcp Tl (space group P6_3/mmc), black As (space group Cmce, not its usual form) and trigonal Se (space group P3_121)."]}}, {"method": "r²SCAN", "program": "VASP 6.6.1", "values": {"formation energy": -0.293, "cohesive energy": 2.79}, "volume_above_measured_percent": 6.4, "notes_on_the_results": {"notes": ["Its formation energy is from hcp Tl (space group P6_3/mmc), black As (space group Cmce, not its usual form) and trigonal Se (space group P3_121)."]}}, {"method": "r²SCAN+D3", "program": "our DFT code", "values": {"formation energy": -0.285}, "volume_above_measured_percent": 1.4, "vCPU_hours": 4.5, "longest_run": "Our DFT code, r²SCAN+D3 relaxation (64 atoms, 24 k-points, 7 steps): 3.6 min on 16 vCPUs (Intel Xeon)"}, {"method": "r²SCAN+D4", "program": "our DFT code", "values": {"formation energy": -0.294}, "volume_above_measured_percent": 4.3, "vCPU_hours": 5.7, "longest_run": "Our DFT code, r²SCAN+D4 single point (64 atoms, 8 k-points, spin-polarised): 4.0 min on 16 vCPUs (Intel Xeon)"}, {"method": "r²SCAN+rVV10", "program": "our DFT code", "values": {"formation energy": -0.282, "cohesive energy": 2.99}, "volume_above_measured_percent": 0.6, "vCPU_hours": 6.8, "longest_run": "Our DFT code, r²SCAN+rVV10 relaxation (64 atoms, 24 k-points, 7 steps): 10 min on 16 vCPUs (Intel Xeon)"}, {"method": "r²SCAN-L", "program": "VASP 6.6.1", "notes": ["In our tests this functional took one or more elements, which it isn't run on, to energies that seem too low by over 0.1 eV per atom. A compound could do the same."], "values": {"formation energy": -0.299}, "volume_above_measured_percent": 7.6}, {"method": "SCAN", "program": "VASP 6.6.1", "values": {"formation energy": -0.263}, "volume_above_measured_percent": 4.3}, {"method": "r²SCAN+rVV10, corrected for spin–orbit coupling", "program": "our DFT code", "structure_from": "r²SCAN+rVV10", "spin_orbit_shift_from": {"formation energy": "r²SCAN+rVV10+SOC in our DFT code"}, "values": {"formation energy": -0.247}, "vCPU_hours": 1.4, "longest_run": "Our DFT code, r²SCAN+rVV10+SOC single point with band energies (64 atoms, 6 k-points, bands at 15 k-points): 5.1 min on 16 vCPUs (AMD EPYC)"}, {"method": "r²SCAN, corrected for spin–orbit coupling", "program": "our DFT code", "structure_from": "r²SCAN", "spin_orbit_shift_from": {"formation energy": "r²SCAN+SOC in our DFT code"}, "values": {"formation energy": -0.256}, "vCPU_hours": 0.95, "longest_run": "Our DFT code, r²SCAN+SOC single point with band energies (64 atoms, 6 k-points, bands at 13 k-points): 3.6 min on 16 vCPUs (AMD EPYC)", "notes_on_the_results": {"notes": ["Its formation energy is from hcp Tl (space group P6_3/mmc), black As (space group Cmce, not its usual form) and trigonal Se (space group P3_121)."]}}], "hybrid functionals": [{"method": "B3LYP", "program": "our DFT code", "caution": "Some of these results are doubtful; see the notes after them.", "values": {"formation energy": -0.298}, "volume_above_measured_percent": 32.8, "vCPU_hours": 19, "longest_run": "Our DFT code, r²SCAN relaxation (64 atoms, 48 k-points, 17 steps): 9.3 min on 16 vCPUs (Intel Xeon)"}, {"method": "HSE06", "program": "our DFT code", "caution": "Some of these results are doubtful; see the notes after them.", "values": {"formation energy": -0.26}, "volume_above_measured_percent": 13.0, "vCPU_hours": 34, "longest_run": "Our DFT code, r²SCAN relaxation (64 atoms, 48 k-points, 15 steps): 25 min on 16 vCPUs (Intel Xeon)"}, {"method": "HSE06+D3", "program": "our DFT code", "values": {"formation energy": -0.247}, "volume_above_measured_percent": -5.1, "vCPU_hours": 25, "longest_run": "Our DFT code, r²SCAN+rVV10 relaxation (64 atoms, 48 k-points, 15 steps): 24 min on 16 vCPUs (Intel Xeon)"}, {"method": "HSEsol", "program": "our DFT code", "values": {"formation energy": -0.249}, "volume_above_measured_percent": -0.5, "vCPU_hours": 222, "longest_run": "Our DFT code, HSEsol relaxation (64 atoms, 2 k-points, 20 steps): 4.7 h on 32 vCPUs (Intel Xeon)"}, {"method": "PBE0", "program": "our DFT code", "caution": "Some of these results are doubtful; see the notes after them.", "values": {"formation energy": -0.269}, "volume_above_measured_percent": 12.5, "vCPU_hours": 34, "longest_run": "Our DFT code, PBE0 relaxation (64 atoms, 2 k-points, 15 steps): 15 min on 32 vCPUs (Intel Xeon)"}, {"method": "r²SCAN0", "program": "our DFT code", "values": {"formation energy": -0.307}, "volume_above_measured_percent": 6.9, "vCPU_hours": 24, "longest_run": "Our DFT code, r²SCAN0 single point with band energies (64 atoms, 6 k-points, bands at 3 k-points): 14 min on 32 vCPUs (Intel Xeon)"}, {"method": "r²SCANh", "program": "our DFT code", "values": {"formation energy": -0.298}, "volume_above_measured_percent": 6.7, "vCPU_hours": 28, "longest_run": "Our DFT code, r²SCANh relaxation (64 atoms, 2 k-points, 17 steps): 22 min on 32 vCPUs (Intel Xeon)"}, {"method": "HSE06, corrected for spin–orbit coupling", "program": "our DFT code", "structure_from": "HSE06", "spin_orbit_shift_from": {"formation energy": "r²SCAN+SOC in our DFT code"}, "caution": "Some of these results are doubtful; see the notes after them.", "values": {"formation energy": -0.225}, "vCPU_hours": 39, "longest_run": "Our DFT code, HSE06+SOC single point with band energies (64 atoms, 6 k-points, bands at 3 k-points): 71 min on 32 vCPUs (AMD EPYC)"}]}, "without_a_value": [{"methods": ["HSE06 in VASP"], "why": "It gave no result. The cell is over our size limit for HSE06 in VASP, which counts its volume, electrons and k-points."}, {"methods": ["r²SCAN in ABINIT"], "why": "It gave no result. The electrons did not reach self-consistency."}], "notes_on_the_results": {"notes_on_several_methods": [{"methods": ["BLYP", "revPBE", "RPBE", "BEEF-vdW", "LAK", "B3LYP", "HSE06", "PBE0", "HSE06, corrected for spin–orbit coupling"], "note": "Its relaxation moved far from the starting structure, so its bonding may differ from the real crystal's."}]}}